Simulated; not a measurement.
{"material": "amorphous Ta₅₇Ti₄₃ oxide", "family": "optical oxide films and glasses", "design": {"base": "Ta", "second": "Ti", "second_percent": 43, "third": null, "third_percent": 0, "fourth": null, "fourth_percent": 0}, "nominal_atomic_percent": {"O": 69.56, "Ta": 17.35, "Ti": 13.09}, "method": "One cell of this glass, which learned potentials quenched from the melt and DFT then relaxed. One cell's values scatter about the glass's. Springs kept the hot anions from pairing. So fast a quench leaves more disorder than a real glass has, and the composition may really crystallise or unmix. VASP then calculated the cells in r²SCAN+rVV10 at one k-point, without spin. A cell counts as relaxed if no force is over 0.15 eV/Å. A learned potential proposes how the ions follow a strain or a field, and directions in which it slides are pinned. That can leave one cell's modulus a fifth too high. The moduli are Voigt's averages, an upper bound. Neighbours are counted within 1.32 times the cation's usual distance to its three nearest anions, and their means are over the cations. The mean bond length averages each kind of bond's median. The formation energy is from the elements' crystals and molecules, whose runs had their own cutoff and k-meshes, with no correction. The electrons' responses are plain r²SCAN's. The spectrum is of independent electrons on a finer mesh, with the empty bands raised by HSE06's shift. Tauc's line is fitted where α is 30,000 to 200,000 per cm, and no gap is given where it ends well below the cells' lowest transitions. The index is at 633 nm, from ε∞ in a finite field, with that spectrum's dispersion.", "check_against_measurements": {"summary": "Against measurements on dense films and bulk glasses of oxides and oxynitrides, this method's mean error, and its root-mean-square error in a change, were: density 1% low and 5% (45 cases); Young's modulus 18% low and 21% (29 cases); index 1% high and 3% (34 cases); dielectric constant κ 3% low and 37% (76 cases); Tauc gap 13% low and 23% (31 cases, and 1 with no value). Over amorphous materials of all sorts, they were 1% high and 2% for 50 bond lengths, and 1% high and 13% for 53 coordination numbers. No formation energy or thermal conductivity was compared.", "properties": {"density": {"bar": "met", "least_change_taken_as_resolved": "12%"}, "Young's modulus": {"bar": "missed, with an error in a change of 21% (23% among films), against a bar of 11% and 64% for predicting no change", "least_change_taken_as_resolved": "26%"}, "refractive index": {"bar": "missed, with an error in a change of 4.1% among films, against a bar of 3.5% and 19% for predicting no change", "least_change_taken_as_resolved": "7%"}, "dielectric constant κ": {"bar": "missed, with an error in a change of 37% (45% among films), against a bar of 15% and 90% for predicting no change", "least_change_taken_as_resolved": "57%"}, "Tauc gap": {"bar": "missed, with an error in a change of 23%, against a bar of 9% and 39% for predicting no change", "least_change_taken_as_resolved": "26%"}, "mean bond length": {"bar": "missed, with an error in a change of 2.7% among films, against a bar of 2% and 22% for predicting no change", "least_change_taken_as_resolved": "4%"}, "mean coordination number": {"bar": "missed, with an error in a change of 13% (15% among films), against a bar of 10% and 69% for predicting no change", "least_change_taken_as_resolved": "17%"}}}, "atoms_in_the_cell": {"O": 71, "Ta": 18, "Ti": 13}, "density_g_per_cm3": 6.133, "youngs_modulus_gpa": 64.897, "mean_coordination": 5.452, "mean_bond_length_angstrom": 1.928, "formation_energy_ev_per_atom": -3.108, "static_dielectric_constant": 22.682, "refractive_index": 2.179, "tauc_gap_ev": 4.372, "bulk_modulus_gpa": 62.847, "shear_modulus_gpa": 24.436, "electronic_dielectric_constant": 4.523, "hse06_gap_between_levels_at_gamma_ev": 4.306, "failures": [], "structure_from_the_learned_potential": {"cubic_cell_side_angstrom": 11.19, "positions_angstrom": {"O": [[8.761, 2.176, 0.88], [3.386, 3.441, 5.355], [6.661, 6.626, 1.483], [1.491, 2.899, 9.49], [0.821, 7.253, 0.185], [3.419, 6.371, 5.174], [4.512, 1.97, 1.958], [0.805, 2.547, 6.605], [4.742, 7.808, 3.14], [5.372, 4.85, 2.747], [2.613, 0.421, 11.141], [5.085, 7.095, 9.868], [3.129, 9.313, 4.621], [11.137, 0.895, 10.8], [10.381, 7.939, 3.594], [2.132, 0.004, 6.8], [0.25, 9.515, 1.538], [8.803, 3.874, 5.313], [7.867, 0.388, 3.382], [9.143, 6.81, 5.82], [4.962, 10.189, 10.171], [10.274, 4.44, 7.314], [9.226, 1.684, 7.391], [5.36, 1.788, 4.437], [10.428, 0.459, 2.253], [8.296, 4.937, 0.728], [9.463, 7.719, 0.914], [4.964, 1.449, 9.762], [2.372, 8.639, 9.442], [5.567, 10.628, 3.571], [7.113, 0.302, 6.154], [0.588, 10.147, 4.572], [1.673, 5.992, 9.175], [1.163, 4.022, 0.437], [3.666, 5.238, 0.179], [9.152, 3.972, 9.66], [1.766, 7.614, 2.767], [2.486, 10.591, 2.465], [2.808, 4.316, 2.6], [1.23, 2.032, 1.946], [10.114, 1.738, 4.591], [6.129, 4.269, 5.527], [7.784, 6.446, 9.692], [7.666, 5.442, 7.474], [10.171, 3.428, 2.658], [3.332, 8.485, 7.019], [1.016, 4.569, 4.305], [7.512, 1.589, 9.756], [3.781, 4.217, 8.735], [11.159, 5.768, 2.07], [7.376, 2.779, 2.912], [6.051, 0.342, 0.892], [3.643, 8.608, 0.853], [8.843, 9.635, 5.525], [6.173, 3.551, 0.681], [7.092, 8.729, 10.953], [0.445, 8.438, 6.554], [6.275, 6.738, 5.087], [10.338, 6.824, 8.897], [3.4, 2.78, 0.005], [7.883, 5.667, 3.532], [6.254, 4.144, 9.433], [1.934, 1.313, 4.444], [6.361, 2.438, 7.402], [7.397, 10.535, 8.7], [5.22, 6.453, 7.412], [5.806, 9.048, 5.871], [10.893, 9.372, 9.96], [3.958, 2.043, 7.203], [7.42, 8.676, 3.515], [8.648, 10.689, 0.269]], "Ta": [[7.874, 3.16, 10.772], [10.127, 2.826, 6.249], [0.692, 4.125, 2.395], [10.482, 10.442, 0.243], [6.976, 10.509, 10.524], [0.676, 7.658, 9.658], [6.083, 1.062, 2.824], [2.037, 9.477, 6.113], [2.431, 4.531, 9.99], [4.046, 8.572, 10.27], [10.105, 8.314, 5.354], [6.969, 10.04, 4.884], [4.366, 3.982, 1.415], [1.007, 0.212, 3.245], [9.186, 1.797, 2.872], [7.683, 5.399, 5.508], [3.156, 8.745, 2.759], [1.45, 1.982, 0.002]], "Ti": [[4.298, 1.031, 0.189], [7.217, 4.607, 2.162], [9.293, 5.378, 8.496], [7.557, 0.989, 7.767], [2.331, 1.781, 6.18], [6.212, 5.888, 8.866], [2.789, 4.864, 4.427], [6.461, 7.221, 3.267], [4.655, 7.45, 6.083], [5.168, 2.815, 5.823], [5.003, 2.818, 8.661], [11.083, 7.593, 1.905], [7.945, 7.045, 0.264]]}}, "structure_relaxed_by_dft": {"cubic_cell_side_angstrom": 11.073, "positions_angstrom": {"O": [[8.601, 1.992, 0.801], [3.361, 3.412, 5.539], [6.779, 6.64, 1.361], [1.443, 2.803, 9.425], [0.492, 6.929, 0.074], [3.248, 6.211, 5.171], [4.35, 2.07, 2.143], [0.946, 2.432, 6.736], [4.68, 7.701, 3.124], [5.356, 4.999, 2.742], [2.462, 0.416, 0.015], [5.082, 6.836, 9.853], [3.088, 9.143, 4.617], [10.839, 0.781, 10.685], [10.253, 8.03, 3.432], [2.189, 10.962, 6.945], [0.448, 9.371, 1.301], [8.842, 3.808, 5.095], [7.724, 0.358, 3.376], [9.173, 6.772, 5.621], [4.929, 9.979, 9.326], [10.355, 4.433, 7.082], [9.309, 1.725, 6.965], [5.187, 1.728, 4.494], [10.158, 0.169, 2.157], [8.3, 4.665, 0.766], [9.309, 8.216, 0.782], [4.922, 1.271, 9.886], [2.502, 8.352, 9.604], [5.406, 10.445, 3.58], [6.98, 0.4, 5.964], [0.491, 9.999, 4.658], [1.685, 5.825, 8.998], [0.99, 3.935, 0.483], [3.459, 5.256, 0.338], [9.181, 3.882, 9.493], [1.857, 7.635, 2.508], [2.375, 10.61, 2.588], [2.653, 4.287, 2.794], [1.025, 1.946, 2.008], [10.357, 1.605, 4.273], [6.226, 4.16, 5.36], [7.773, 6.581, 9.654], [7.721, 5.417, 7.374], [9.839, 3.425, 2.548], [3.329, 8.253, 7.051], [0.716, 4.105, 4.485], [7.289, 1.645, 9.561], [3.885, 4.009, 8.875], [0.031, 5.785, 2.311], [7.219, 2.682, 2.873], [5.793, 0.369, 0.973], [3.937, 9.037, 0.892], [8.723, 9.563, 5.533], [6.001, 3.569, 0.715], [6.487, 8.9, 10.833], [0.487, 8.249, 6.534], [6.25, 6.61, 5.023], [10.292, 6.796, 8.576], [3.248, 2.797, 0.166], [7.868, 5.628, 3.424], [6.382, 4.129, 9.391], [2.003, 1.251, 4.577], [6.442, 2.522, 7.339], [7.41, 10.543, 8.41], [5.195, 6.253, 7.335], [5.738, 8.887, 5.889], [10.832, 9.248, 9.723], [4.098, 1.921, 7.306], [7.329, 8.566, 3.467], [8.33, 10.571, 10.981]], "Ta": [[7.84, 3.246, 10.617], [10.327, 2.891, 5.885], [0.52, 4.053, 2.418], [10.165, 10.114, 0.195], [6.635, 10.794, 10.098], [0.72, 7.541, 9.485], [5.92, 1.04, 2.864], [2.071, 9.286, 6.154], [2.396, 4.423, 9.951], [4.275, 8.498, 10.205], [10.088, 8.367, 5.232], [6.857, 9.881, 4.847], [4.255, 4.047, 1.552], [0.867, 0.331, 3.397], [9.043, 1.655, 2.666], [7.757, 5.376, 5.383], [3.21, 8.827, 2.687], [1.212, 1.878, 0.012]], "Ti": [[4.058, 1.132, 0.435], [7.173, 4.476, 2.155], [9.371, 5.289, 8.285], [7.661, 1.071, 7.466], [2.441, 1.633, 6.328], [6.27, 5.864, 8.802], [2.509, 4.678, 4.627], [6.377, 7.094, 3.17], [4.607, 7.257, 6.02], [5.191, 2.828, 5.836], [5.145, 2.657, 8.727], [0.012, 7.639, 1.83], [7.692, 7.579, 0.142]]}}, "run_times": ["melt and quench on the learned potential PET-MAD-S 1.6 (with VASP's single points, to correct its pressure), 6 runs (98 to 102 atoms): 4,567 to 12,454 s each on 4 vCPUs (AMD EPYC, Intel Xeon).", "r²SCAN+rVV10 relaxation in VASP, 6 runs (98 to 102 atoms): 678 to 2,028 s each on 16 vCPUs (AMD EPYC, Intel Xeon).", "r²SCAN response to a field in VASP, 4 runs (98 to 102 atoms): 1,028 to 2,918 s each on 16 vCPUs (AMD EPYC, Intel Xeon).", "r²SCAN+rVV10 force constants in VASP, 4 runs (98 to 102 atoms): 632 to 1,084 s each on 16 vCPUs (AMD EPYC, Intel Xeon).", "r²SCAN+rVV10 elastic constants in VASP, 6 runs (98 to 102 atoms): 911 to 2,391 s each on 16 vCPUs (AMD EPYC, Intel Xeon).", "HSE06 levels in VASP, 4 runs (98 to 102 atoms): 230 to 452 s each on 16 vCPUs (AMD EPYC, Intel Xeon).", "r²SCAN optical spectrum in VASP, 4 runs (98 to 102 atoms): 550 to 944 s each on 16 vCPUs (AMD EPYC, Intel Xeon)."]}